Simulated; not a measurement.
{"formula": "Li4MnSbO6", "space_group": "C2", "property": "magnetic ordering temperature, exchange couplings and magnons", "method": {"name": "r²SCAN+U (U = 1.7 eV on Mn) fit to collinear orders' energies, with a classical Monte Carlo", "program": "The DFT code and UppASD 6.0.2", "known_error": "On oxides and fluorides with a U it was mostly too low, and came within a quarter of the measured ordering temperature for 7 of 9 in our first test but only 1 of 11 in a second, where it gave 0.1 to 2 times the measured one, and it was far too high for a ferromagnetic iodide."}, "notes": ["These values belong to the calculated collinear order, which may well not be the real one, and another order would have others.", "The couplings are from the energies of collinear orders, with the relaxed crystal held. 10 runs were made, in cells of up to 24 atoms. The k-meshes have 45 to 48 points.", "They are fitted to E = −Σ J e·e over pairs of unit vectors, so a positive J favours parallel spins. There are 5 couplings, out to 6.7 Å, which take in those of longer bonds. They have as many terms as there are energies, so nothing tests the fit.", "The model leaves out anisotropy, which can hold a collinear order against a small gain.", "The Curie–Weiss temperature is much rougher than an ordering temperature, and can have the wrong sign where couplings compete.", "A coupling's neighbours are the number of such pairs that an atom of its first site has, on average.", "With the same couplings, quantum spins S would have mean-field and Curie–Weiss temperatures (S + 1)/S times as large as these classical ones.", "With a U the couplings and magnons may still be too strong. Classical spins order too low, which can hide that in the temperature.", "The values leave out spin–orbit coupling.", "The remaining notes are on the crystal's structure and ground state.", "In our tests on oxides, the gap in r²SCAN with a U missed measured ones by 0.5 eV on average, and was about as often too wide as too narrow.", "r²SCAN+U can choose the wrong magnetic order, or give one to a crystal that really has none."], "caution": "Some of these results are doubtful; see the notes after them.", "structure": {"cell": {"a": 5.094, "b": 9.048, "c": 5.096, "beta": 108.11}, "sites": [["Li", "2a", 0, 0, 0], ["Li", "2a", 0, 0.3141, 0], ["Li", "2a", 0, 0.6567, 0], ["Li", "2b", 0, 0.1589, 0.5], ["Mn", "2b", 0, 0.8276, 0.5], ["Sb", "2b", 0, 0.4952, 0.5], ["O", "4c", 0.2295, 0.6516, 0.7359], ["O", "4c", 0.237, 0.4841, 0.2608], ["O", "4c", 0.2446, 0.8362, 0.2804]], "relaxed_in": "r²SCAN+U (U = 1.7 eV on Mn)", "starting_structure": "a calculated one from the Open Quantum Materials Database"}, "values": {"neel_temperature_K": null, "mean_field_temperature_K": null, "curie_weiss_temperature_K": -3.8, "model_keeps_the_order": false, "magnon_bandwidth_meV": null, "mean_spins_with_what_they_induce_μB": {"Mn": 4.0}, "chief_couplings": [{"pair": "Mn–Mn", "distance_Å": 5.09, "neighbours": 2, "spins": "opposed", "J_meV": -0.58}, {"pair": "Mn–Mn", "distance_Å": 5.09, "neighbours": 2, "spins": "parallel", "J_meV": 0.01}, {"pair": "Mn–Mn", "distance_Å": 5.19, "neighbours": 4, "spins": "half opposed", "J_meV": 0.01}, {"pair": "Mn–Mn", "distance_Å": 5.98, "neighbours": 2, "spins": "opposed", "J_meV": -0.06}, {"pair": "Mn–Mn", "distance_Å": 6.7, "neighbours": 4, "spins": "half opposed", "J_meV": 0.06}]}, "ground_state": {"method": "r²SCAN+U", "program": "dft", "energy_above_hull_meV_per_atom": 8, "magnetic_order": "antiferromagnetic"}, "notes_on_the_results": {"notes": ["All of one atom's couplings add up to: Mn +1.31 meV. In such a sum each counts as positive where it favours this order. In the model, parallel spins lie 1.1 meV per spin above this order, with the structure held.", "Cooled in UppASD, the model ends in a spiral or canted state, 0.07 meV per spin below this order. That gain is 10.2% of the cooled state's energy. In that state the Mn–Mn pairs at 5.98 Å that are opposed in this order have a mean cosine of −0.50, and the Mn–Mn pairs at 6.70 Å that are opposed in this order have a mean cosine of +0.87.", "In a classical Monte Carlo (UppASD) the cooled state orders at 2.9 K, against 5.6 K in mean field. Since that state isn't the collinear order that was calculated, neither of its temperatures is given as a value."]}, "run_times": {"this_property": ["r²SCAN+U single point, 4 runs (24 atoms, 48 k-points, spin-polarised): 8 to 21 s each on 16 vCPUs, summing to 66 s.", "r²SCAN+U single point, 6 runs (24 atoms, spin-polarised): from 34 s to 53 s (both of those: 48 k-points) on 4 vCPUs (Intel Xeon), summing to 4.2 min.", "UppASD, classical Heisenberg Monte Carlo temperature scan with the model's ground state (2 spins and 14 couplings per cell, supercells of some thousands of spins): 19 s on 16 vCPUs (Intel Xeon).", "Together these used 40 vCPU-minutes."]}}